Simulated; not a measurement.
{"formula": "Bi2Si3O9", "space_group": "P6_3/m", "property": "point defect", "of": {"defect": "Sm on Bi's site"}, "method": {"name": "HSE06 supercell at one k-point, with the atoms held where r²SCAN left them after a search in PBEsol, and corrected for its size, with the 4f electrons of Sm held in the core, as many as Sm³⁺ has", "program": "VASP 6.6.1, with our DFT code for the band gap and the permittivities, and pydefect 0.10.1 for the correction", "known_error": "This sort of defect wasn't checked systematically, but donors' levels deeper than 0.1 eV were 0.3 eV from measured ones on average, and anion vacancies' 0.5 eV; any level at which the 4f shell of Sm gains or loses an electron is missing, and so is any charge that needs one; it binds localised holes less deeply than our study in r²SCAN, by up to 2 eV in the widest gaps."}, "notes": ["Charges from +2 to −2 were calculated, in a supercell of 84 atoms whose images lie 9.5 Å apart. There, at one mean-value k-point, away from Γ, VASP relaxed 14 defect structures with PBEsol, and then, with r²SCAN, the best at each charge that the defect held. A relaxation stops, often at its first step in the second functional, once it is predicted to gain under 4 meV more in the first or 8 meV in the second, and that gain is counted. One that runs out of steps may have up to 50 meV left. The size correction (after Kumagai and Oba) uses a static permittivity of 7.3 to 11.1 by axis.", "An electron that might trap itself beside it wasn't sought.", "The remaining notes are on the crystal's structure and ground state.", "With spin–orbit coupling a gap in r²SCAN is usually too narrow, so it needn't be nearer the real one than the gap without."], "caution": "Some of these results are doubtful; see the notes after them.", "structure": {"cell": {"a": 6.844, "c": 9.51}, "sites": [["Bi", "4f", "1/3", "2/3", 0.0252], ["Si", "6h", 0.2793, 0.0653, 0.25], ["O", "6h", 0.0565, 0.8102, 0.25], ["O", "12i", 0.0787, 0.6632, 0.6086]], "relaxed_in": "r²SCAN", "starting_structure": "a calculated one from the Materials Project"}, "values": {"stable_charges": null, "transition_levels": null}, "ground_state": {"method": "r²SCAN", "program": "our DFT code", "energy_above_hull_meV_per_atom": 3, "magnetic_order": "none"}, "notes_on_the_results": {"notes": ["VASP then ran HSE06 on three of the defect's structures and on the perfect cell, with the atoms held. Those are the states that were stable in r²SCAN or might become so, and the hybrid hasn't tested any other charge. The valence-band top is the perfect cell's highest level, moved by r²SCAN's step from its k-point to the true top, and the gap of 5.1 eV is HSE06's by our DFT code. These values leave out spin–orbit coupling, which narrows the ground state's gap by 0.31 eV.", "Its levels in HSE06 aren't settled, since the study in r²SCAN, with self-interaction taken out, traps a hole on it, and the hybrid binds it less than that study does, and by under 0.6 eV if at all, on a structure from that study.", "Counting from the valence-band top, the study from r²SCAN's energies, in the same gap, has (+1/0) at 0.51 eV. That study's energy at a charge of +1 isn't plain r²SCAN's, whose self-interaction tends to spread a carrier. The trapped hole's energy is taken from its orbital, as calculated in the same structure without that carrier.", "These further numbers aren't settled. By HSE06's own states, at +1, 0 and −2, (+1/0) lies 0.32 eV inside the valence band, and the charge is 0 throughout the gap.", "The remaining notes are on the crystal's structure and ground state.", "Without spin–orbit coupling, a wide gap in r²SCAN of an oxide of Bi is typically within about 10% of the measured edge of absorption."]}, "run_times": {"this_property": ["Our DFT code, r²SCAN single point (28 atoms, 48 k-points): 11 s on 4 vCPUs (AMD EPYC).", "Our DFT code, r²SCAN single point (28 atoms, 144 k-points): 8 s on 16 vCPUs (AMD EPYC).", "Our DFT code, HSE06 single point (28 atoms, 18 k-points): 41 s on 16 vCPUs (AMD EPYC).", "Our DFT code, r²SCAN single point with band energies (28 atoms, 75 k-points, bands at 4 k-points): 20 s on 4 vCPUs (AMD EPYC).", "Our DFT code, r²SCAN DFPT Γ-point phonons, permittivity and Born charges with their ground state (28 atoms, 48 k-points, further k-points of its own for the field's response): 85 s on 16 vCPUs (Intel Xeon).", "pydefect, finite-size charge corrections, 21 runs: 2 to 5 s each on 4 vCPUs, summing to 53 s.", "Its runs, timed or not, include those on the perfect crystal, and the semilocal search for the defect's structures."]}}